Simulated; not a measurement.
{"formula": "RhAu5Zn8", "space_group": "I-4", "property": "Bader charges", "method": {"name": "r²SCAN, with Bader's analysis of the density", "program": "our DFT code", "known_error": "In our tests on over 100 crystals, our DFT code's and VASP's mean charges of an element differed by 0.01 e in the median, and by about 0.3 e at most, in perchlorates, where our DFT code's match a calculation with all the electrons."}, "notes": ["A Bader charge is not an oxidation state: in a salt it's usually smaller, and in an alloy it also counts how the atoms share the space.", "Our own script averages the atoms' charges, and gives any maximum of the density on a bond between two like atoms of a non-metal or metalloid to those atoms.", "Electrons between the atoms, as in an electride, count as an atom's unless the density has a maximum there.", "The values leave out spin–orbit coupling."], "structure": {"cell": {"a": 7.727, "c": 7.534}, "sites": [["Rh", "2a", 0, 0, 0], ["Au", "2c", 0, 0.5, 0.25], ["Au", "8g", 0.1149, 0.2669, 0.6264], ["Zn", "8g", 0.0709, 0.161, 0.2929], ["Zn", "8g", 0.0905, 0.3162, 0.9701]], "relaxed_in": "r²SCAN", "starting_structure": "a calculated one from the Alexandria database"}, "values": {"mean_charges_e": {"Rh": -0.64, "Au": -0.7, "Zn": 0.52}, "mean_basin_volumes_Å3": {"Rh": 18.9, "Au": 21.8, "Zn": 12.2}}, "ground_state": {"method": "r²SCAN", "program": "our DFT code", "energy_above_hull_meV_per_atom": 104, "magnetic_order": "none"}, "run_times": {"this_property": ["Our DFT code, r²SCAN single point with Bader charges (14 atoms, 500 k-points): 37 s on 16 vCPUs (Intel Xeon)."]}}